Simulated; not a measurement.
{"formula": "In0.5Ga0.5Se", "space_group": "P-6m2", "property": "random alloy", "of": {"alloy": "In1-xGaxSe", "x": 0.5}, "method": {"name": "r²SCAN+rVV10 on a special quasirandom cell of 96 atoms, at 0 K and without the entropy of mixing; the gap is HSE06's without spin–orbit coupling, self-consistent on one k-point, plus what a dense mesh adds in the end members, and with degenerate band edges averaged", "program": "The DFT code, and icet 4.0 for the arrangement", "known_error": "In our tests on 150 semiconductors to which it gave 1 to 4 eV, HSE06 missed the measured gap by 0.3 eV on average, and was up to about 1 eV too narrow in ionic ones; in 15 alloys, mostly of tetrahedral semiconductors, its bowing was 0.2 eV off on average."}, "notes": ["The gap with spin–orbit coupling is HSE06's, less the 0.02 eV that the coupling takes from the end members' gaps in r²SCAN+rVV10, in proportion.", "The distances are means over each shared site's 4 nearest atoms.", "In is spread evenly over 2 kinds of site, though real atoms may prefer one.", "The formation energy is relative to α-Ga, fcc In and trigonal Se."], "structure": {"cell": {"a": 3.882, "c": 16.547}, "sites": [[{"In": 0.5, "Ga": 0.5}, "2g", 0, 0, 0.0789], [{"In": 0.5, "Ga": 0.5}, "2h", "1/3", "2/3", 0.4211], ["Se", "2g", 0, 0, 0.3477], ["Se", "2i", "2/3", "1/3", 0.1524]], "relaxed_in": "r²SCAN+rVV10", "starting_structure": "one between the relaxed InSe and GaSe, both begun in the structure of InSe, which is a calculated one from the Materials Project"}, "values": {"band_gap_eV": 1.44, "band_gap_with_spin_orbit_eV": 1.42, "gap_type": "direct", "valence_top_at": "Γ", "conduction_bottom_at": "Γ", "bowing_at_this_x_eV": 0.21, "end_members_gaps_in_this_structure_eV": {"InSe": 1.15, "GaSe": 1.84}, "mixing_energy_meV_per_atom": 13.0, "interaction_parameter_eV_per_shared_site": 0.104, "formation_energy_eV_per_atom": -0.652, "density_g_per_cm3": 5.27, "volume_Å3_per_atom": 27.0, "volume_above_vegards_law_percent": 0.3, "mean_nearest_neighbour_distances_Å": {"In–In": 2.76, "In–Ga": 2.61, "In–Se": 2.64, "Ga–Ga": 2.46, "Ga–Se": 2.47}}, "ground_state": {"method": "r²SCAN+rVV10", "program": "dft", "energy_above_hull_meV_per_atom": 13}, "notes_on_the_results": {"notes": ["The structure is the supercell's average, in InSe's symmetry, and the atoms lie up to 0.21 Å from its sites. A learned potential took the relaxation's first steps, and DFT finished it.", "Another structure of this formula, one from the Materials Project in space group I4/mcm, lies 25 meV per atom above the crystal."]}, "run_times": {"this_property": ["r²SCAN+rVV10 single point, 6 runs (8 atoms): from 9 s (72 k-points, spin-polarised) to 19 s (96 k-points) on 4 vCPUs (AMD EPYC), summing to 84 s.", "r²SCAN+rVV10 relaxation, 7 runs (8 atoms): from 7 s (72 k-points, 2 steps) to 17 s (72 k-points, 7 steps) on 4 vCPUs (AMD EPYC), summing to 88 s.", "r²SCAN+rVV10 relaxation, 3 runs: from 6 s (8 atoms, 300 k-points, 5 steps) to 3.8 min (96 atoms, 2×2×2 k-mesh, 6 steps) on 16 vCPUs (AMD EPYC), summing to 4.0 min.", "r²SCAN+rVV10 single point with band energies, 2 runs: 8 s (8 atoms, 128 k-points, bands at 78 k-points) and 23 s (96 atoms, 1 k-point, bands at 1 k-point) on 16 vCPUs (AMD EPYC).", "r²SCAN+rVV10 single point with band energies, 5 runs (8 atoms): from 7 s (128 k-points, bands at 3 k-points) to 15 s (72 k-points, bands at 56 k-points) on 4 vCPUs (AMD EPYC), summing to 53 s.", "The learned potential PET-MAD, first guess at the structure, which DFT may not use (8 atoms): 18 s on 4 vCPUs (AMD EPYC).", "The learned potential PET-MAD, relaxations of the shaken end members, with the choice of their supercell (96 atoms): 35 s on 4 vCPUs (AMD EPYC).", "HSE06 single point with band energies, 4 runs (8 atoms, bands at 3 k-points): from 22 s (12 k-points) to 40 s (98 k-points) on 16 vCPUs (AMD EPYC), summing to 1.9 min.", "icet and the learned potential PET-MAD, search for a special quasirandom structure, and its relaxation to start DFT from (96 atoms): 38 s on 4 vCPUs (AMD EPYC).", "r²SCAN+rVV10+SOC single point with band energies, 2 runs (8 atoms, 12 k-points, bands at 3 k-points): 22 to 29 s each on 4 vCPUs (AMD EPYC).", "HSE06 single point with unfolded bands (96 atoms, 1 k-point, bands at 1 k-point): 26 min on 32 vCPUs (AMD EPYC).", "Together these used 16 vCPU-hours.", "Its runs, timed or not, include those on its pure end members."]}}